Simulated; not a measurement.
{"formula": "CeCoC2", "space_group": "Cc", "property": "Bader charges", "method": {"name": "r²SCAN, with Bader's analysis of the density", "program": "our DFT code", "known_error": "In our tests on over 100 crystals, our DFT code's and VASP's mean charges of an element differed by 0.01 e in the median, and by about 0.3 e at most, in perchlorates, where our DFT code's match a calculation with all the electrons."}, "notes": ["A Bader charge is not an oxidation state: in a salt it's usually smaller, and in an alloy it also counts how the atoms share the space.", "Our own script averages the atoms' charges, and gives any maximum of the density on a bond between two like atoms of a non-metal or metalloid to those atoms.", "Electrons between the atoms, as in an electride, count as an atom's unless the density has a maximum there.", "The remaining notes are on the crystal's structure and ground state.", "r²SCAN leaves the 4f electron of trivalent Ce at the Fermi level, which can make an insulator a metal. A partly filled 4f shell has several states in r²SCAN, and a calculation can end in one that is up to 0.1 eV per atom above the lowest.", "r²SCAN can give a metal moments that are too large, or that the real one lacks, and can choose the wrong order."], "caution": "The crystal's structure or ground state is in some doubt; see the notes after the results.", "values": {"mean_charges_e": {"Ce": 1.68, "Co": 0.18, "C": -0.93}, "mean_basin_volumes_Å3": {"Ce": 18.0, "Co": 12.4, "C": 10.4}}, "structure": {"cell": {"a": 5.321, "b": 5.326, "c": 7.349, "beta": 101.09}, "sites": [["Ce", "4a", 0, 0.067, 0], ["Co", "4a", 0.0552, 0.4302, 0.6947], ["C", "4a", 0.327, 0.1817, 0.7732], ["C", "4a", 0.4811, 0.0758, 0.9266]], "relaxed_in": "r²SCAN", "starting_structure": "a calculated one from the Materials Project"}, "ground_state": {"method": "r²SCAN", "program": "our DFT code", "energy_above_hull_meV_per_atom": 0, "magnetic_order": "antiferromagnetic", "kind_of_order_is_decided_in_this_method": false}, "notes_on_the_results": {"notes": ["The remaining notes are on the crystal's structure and ground state.", "The magnetic order is undecided, since the lowest states are too close to rank with confidence."]}, "run_times": {"this_property": ["Our DFT code, r²SCAN single point with Bader charges (16 atoms, 480 k-points, spin-polarised): 13 min on 32 vCPUs (AMD EPYC)."]}}